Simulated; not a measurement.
{"formula": "ScCrPd6", "space_group": "P4/mmm", "property": "plasma frequency and Fermi velocity", "method": {"name": "r²SCAN", "program": "The DFT code and BoltzTraP2 26.3.1", "known_error": "In our tests on 28 metals, its plasma frequencies missed the measured ones by 13% in the median and were mostly too high, most of all in the magnets Fe and FeSn, at 1.7 and 2.6 times the measured."}, "notes": ["BoltzTraP2 interpolated the bands from 10736 irreducible k-points. The sums over the Fermi surface are at 300 K, without spin–orbit coupling. The plasma frequency is Drude's, unscreened. All electrons are taken to have one mean free path λ, which isn't calculated. Correlations that make electrons heavier are left out.", "These are the figures of the magnetic order that is given, and can change much with that order.", "The remaining notes are on the crystal's structure and ground state.", "r²SCAN puts the magnetic metals Cr, Fe and Co too low in energy beside many of their compounds, so one that has been made can seem unstable, most of all where that element is among its competing phases.", "r²SCAN can give a metal moments that are too large, or that the real one lacks, and can choose the wrong order."], "structure": {"cell": {"a": 3.929, "c": 7.911}, "sites": [["Sc", "1a", 0, 0, 0], ["Cr", "1b", 0, 0, 0.5], ["Pd", "1c", 0.5, 0.5, 0], ["Pd", "1d", 0.5, 0.5, 0.5], ["Pd", "4i", 0, 0.5, 0.254]], "relaxed_in": "r²SCAN", "starting_structure": "a calculated one from the Alexandria database"}, "values": {"plasma_frequency_eV": 3.26, "rms_fermi_velocity_1e5_m_per_s": 2.69, "resistivity_times_mean_free_path_1e-16_ohm_m2": 14.9, "lowest_plasma_frequency_eV": 3.1, "highest_plasma_frequency_eV": 3.33, "resistivity_times_mean_free_path_along_best_axis_1e-16_ohm_m2": 13.9, "resistivity_times_mean_free_path_along_worst_axis_1e-16_ohm_m2": 17.4}, "ground_state": {"method": "r²SCAN", "program": "dft", "energy_above_hull_meV_per_atom": 14, "magnetic_order": "antiferromagnetic"}, "notes_on_the_results": {"notes": ["The plasma frequency is 3.33 eV in the ab plane and 3.10 along c, with a root mean square of 3.26. On their own k-mesh, these sums have 0.86 states per eV and atom at the Fermi level.", "The resistivity times λ is 13.9 × 10⁻¹⁶ Ω m² in the ab plane and 17.4 along c, with a harmonic mean of 14.9."]}, "run_times": {"this_property": ["r²SCAN single point with band energies, 73 runs (16 atoms, 392 k-points, spin-polarised): from 27 s (bands at 38 k-points) to 1.7 min (bands at 290 k-points) on 16 vCPUs, summing to 82 min.", "BoltzTraP2, band interpolation and Boltzmann transport, 5 runs (16 atoms, 28 bands): from 4 s (38 irreducible k-points) to 21 s (1,391 irreducible k-points) on 4 vCPUs (AMD EPYC), summing to 44 s.", "BoltzTraP2, band interpolation and Boltzmann transport, 2 runs (16 atoms, 28 bands): 3.6 min (3,919 irreducible k-points) and 12 min (10,736 irreducible k-points) on 32 vCPUs (AMD EPYC).", "Together these used 30 vCPU-hours."]}}